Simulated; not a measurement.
{"formula": "Ag2HgGeTe3S", "space_group": "Cm", "property": "Seebeck coefficient against doping and temperature", "of": {"carriers": "electrons"}, "method": {"name": "Boltzmann equation at a constant relaxation time, on r²SCAN's bands with spin–orbit coupling and without rVV10", "program": "The DFT code and BoltzTraP2 26.3.1", "known_error": "In our tests on 18 doped crystals with gaps under 1 eV in r²SCAN, it missed 76 measured coefficients by 24 μV/K in the median, and nine in ten by under 100."}, "notes": ["BoltzTraP2 interpolated the bands from 443 k-points that symmetry leaves distinct, and misses further points near the edges by about 2 meV.", "The undoped values hang on the gap, and the coefficient above all on the assumption that electrons and holes have the same relaxation time. At 300 K they hold only for a perfect crystal, since a real one's defects can outnumber so few carriers.", "Each mass is that of one parabolic band with as many electrons and the same conductivity or Seebeck coefficient. Those are of the electrons alone, and count the undoped crystal's own among them.", "The values without an axis are for grains of all orientations side by side. In so low a symmetry the axes are the conductivity's principal ones, which are found anew at each doping and temperature.", "While one sign of carrier conducts, the coefficient depends on how the relaxation time changes with energy, and not on its length. The second set of values has scattering in proportion to the density of states, which in doped crystals missed measurements by more, nearly always falling short, and sometimes had the wrong sign.", "Doping only moves the Fermi level in the static crystal's bands, which is crude at 10²¹ per cm³. Phonon drag and polarons are left out, and whether the crystal can be so doped or so heated isn't calculated.", "The remaining notes are on the crystal's structure and ground state.", "r²SCAN+rVV10 puts Cu's and Ag's filled d levels too high, so such a compound's gap is typically 0.6 to 1.1 eV too narrow, and can close."], "caution": "Some of these results are doubtful; see the notes after them.", "structure": {"cell": {"a": 8.753, "b": 8.765, "c": 7.413, "beta": 125.43}, "sites": [["Ag", "4b", 0, 0.217, 0], ["Hg", "2a", 0.4256, 0, 0.5103], ["Ge", "2a", 0.9636, 0, 0.5453], ["Te", "2a", 0.3332, 0, 0.8138], ["Te", "4b", 0.3771, 0.2689, 0.2792], ["S", "2a", 0.8436, 0, 0.7389]], "relaxed_in": "r²SCAN+rVV10", "starting_structure": "a calculated one from the Open Quantum Materials Database"}, "values": {"net_doping_per_cm3": [1e+18, 1e+19, 1e+20, 1e+21], "seebeck_coefficient_microvolt_per_K": {"300 K": [-312, -156, -75, null], "600 K": [-254, -269, -138, null], "900 K": [-153, -233, -185, -57]}, "seebeck_coefficient_with_scattering_by_density_of_states_microvolt_per_K": {"300 K": [-209, -67, -21, null], "600 K": [-224, -149, -46, null], "900 K": [-164, -166, -79, -1]}, "seebeck_coefficient_by_axis_microvolt_per_K": {"best conducting": {"300 K": [-310, -154, -80, null], "600 K": [-243, -273, -144, null], "900 K": [-158, -239, -192, -60]}, "second": {"300 K": [-302, -152, -80, null], "600 K": [-272, -279, -145, null], "900 K": [-205, -268, -192, -55]}, "third": {"300 K": [-330, -162, -59, null], "600 K": [-253, -247, -113, null], "900 K": [-80, -174, -156, -50]}}, "conductivity_over_relaxation_time_1e18_per_ohm_m_s": {"300 K": [0.16, 1.4, 11, null], "600 K": [0.27, 1.2, 10, null], "900 K": [1.2, 1.7, 9.3, 59]}, "conductivity_over_relaxation_time_by_axis_1e18_per_ohm_m_s": {"best conducting": {"300 K": [0.21, 1.9, 15, null], "600 K": [0.38, 1.7, 14, null], "900 K": [1.7, 2.4, 13, 91]}, "second": {"300 K": [0.15, 1.3, 10, null], "600 K": [0.24, 1.1, 9.8, null], "900 K": [1.1, 1.5, 9.1, 60]}, "third": {"300 K": [0.11, 1.1, 6.9, null], "600 K": [0.2, 0.88, 6.1, null], "900 K": [0.86, 1.1, 5.3, 25]}}, "undoped_seebeck_coefficient_microvolt_per_K": {"300 K": -172, "600 K": -157, "900 K": -138}, "undoped_seebeck_coefficient_with_scattering_by_density_of_states_microvolt_per_K": {"300 K": -313, "600 K": -203, "900 K": -162}, "undoped_seebeck_coefficient_by_axis_microvolt_per_K": {"best conducting": {"300 K": -121, "600 K": -139, "900 K": -143}, "second": {"300 K": -124, "600 K": -138, "900 K": -190}, "third": {"300 K": -374, "600 K": -215, "900 K": -67}}, "undoped_conductivity_over_relaxation_time_1e18_per_ohm_m_s": {"300 K": 0.0048, "600 K": 0.22, "900 K": 1.2}, "undoped_conductivity_over_relaxation_time_by_axis_1e18_per_ohm_m_s": {"best conducting": {"300 K": 0.0069, "600 K": 0.31, "900 K": 1.7}, "second": {"300 K": 0.0046, "600 K": 0.19, "900 K": 1.0}, "third": {"300 K": 0.0028, "600 K": 0.16, "900 K": 0.85}}, "undoped_carriers_of_each_sign_per_cm3": {"300 K": 1.9e+16, "600 K": 1.2e+18, "900 K": 8.2e+18}, "fermi_level_above_the_conduction_band_bottom_eV": {"300 K": [-0.02, 0.06, 0.2, null], "600 K": [-0.09, 0.01, 0.18, null], "900 K": [-0.08, -0.04, 0.14, 0.49]}, "conductivity_mass_in_electron_masses": {"300 K": [0.18, 0.2, 0.26, null], "600 K": [0.23, 0.23, 0.28, null], "900 K": [0.27, 0.27, 0.3, 0.48]}, "seebeck_mass_in_electron_masses": {"300 K": [0.24, 0.3, 0.56, null], "600 K": [0.39, 0.42, 0.58, null], "900 K": [0.52, 0.53, 0.61, 0.64]}, "highest_power_factor_over_relaxation_time_1e10_W_per_m_K2_s": {"300 K": 6.2, "600 K": 21, "900 K": 36}, "doping_at_that_power_factor_per_cm3": {"300 K": 1e+20, "600 K": 2e+20, "900 K": 2e+20}, "seebeck_coefficient_at_that_power_factor_microvolt_per_K": {"300 K": -68, "600 K": -101, "900 K": -134}, "with_a_coefficient_of_at_least_100_microvolt_per_K": {"highest_power_factor_over_relaxation_time_1e10_W_per_m_K2_s": {"300 K": 5.0}, "doping_at_that_power_factor_per_cm3": {"300 K": 4e+19}, "seebeck_coefficient_at_that_power_factor_microvolt_per_K": {"300 K": -100}}, "gap_of_these_bands_eV": 0.27}, "ground_state": {"method": "r²SCAN+rVV10", "program": "dft", "energy_above_hull_meV_per_atom": 37, "magnetic_order": "none"}, "notes_on_the_results": {"notes": ["The undoped crystal's own electrons and holes change the coefficient by 10 μV/K or more up to 10¹⁸ per cm³ at 600 K and up to 10¹⁹ at 900 K, and the second set's often at heavier doping and lower temperature too. Those values hang on the gap, and on giving electrons and holes the same relaxation time. r²SCAN usually makes a gap too narrow. HSE06 gives these bands a gap of 0.62 eV.", "The bands have a gap of 0.27 eV, against a gap of 0.36 eV without spin–orbit coupling.", "Within 0.3 eV of their bottom, the conduction bands have minima at a point near k = (0.03, 0, 0) (one valley, with one spin), at the zone-boundary point k = (1, 0, −0.5) (one valley, 0.04 eV higher) and at the zone-boundary point k = (0, 1, 0) (one valley, 0.15 eV higher). Here k is in the reciprocal axes of the conventional cell. Valleys with a barrier of under 15 meV between them count as one. Where the coupling parts the spins, a valley that is named for a point may lie beside it.", "A null Seebeck coefficient at one doping is where the Fermi level would lie over 0.5 eV beyond the gap, which wasn't calculated.", "The highest power factor is sought among the dopings of 10¹⁷ to 10²¹ per cm³ that give the coefficient the carriers' own sign, and leave the Fermi level within 0.5 eV of the gap. At 300 K its coefficient is under 100 μV/K in size, so the carriers' own conduction of heat would leave a poor thermoelectric."]}, "run_times": {"this_property": ["r²SCAN single point, 2 runs (8 atoms): 8 s (36 k-points) and 23 s (180 k-points) on 4 vCPUs (AMD EPYC).", "r²SCAN single point with band energies (8 atoms, 100 k-points, bands at 171 k-points): 14 s on 16 vCPUs (AMD EPYC).", "r²SCAN single point with band energies (8 atoms, 100 k-points, bands at 23 k-points): 23 s on 4 vCPUs (AMD EPYC).", "r²SCAN+SOC single point with band energies, 4 runs (8 atoms, 75 k-points): from 33 s (bands at 55 k-points) to 1.8 min (bands at 185 k-points) on 16 vCPUs (AMD EPYC), summing to 4.5 min.", "BoltzTraP2, band interpolation and Boltzmann transport (8 atoms, 10 bands, 443 irreducible k-points): 22 s on 4 vCPUs (Intel Xeon).", "BoltzTraP2, band interpolation and search for valleys (8 atoms, 10 bands, 443 irreducible k-points): 18 s on 4 vCPUs (Intel Xeon).", "Together these used 82 vCPU-minutes."]}}